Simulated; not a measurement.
{"formula": "Pt8AuB5", "space_group": "C2/m", "property": "plasma frequency and Fermi velocity", "method": {"name": "r²SCAN", "program": "The DFT code and BoltzTraP2 26.3.1", "known_error": "In our tests on 28 metals, its plasma frequencies missed the measured ones by 13% in the median and were mostly too high, most of all in the magnets Fe and FeSn, at 1.7 and 2.6 times the measured."}, "notes": ["BoltzTraP2 interpolated the bands from 2570 irreducible k-points. The sums over the Fermi surface are at 300 K, without spin–orbit coupling. The plasma frequency is Drude's, unscreened. All electrons are taken to have one mean free path λ, which isn't calculated. Correlations that make electrons heavier are left out."], "values": {"plasma_frequency_eV": 3.92, "rms_fermi_velocity_1e5_m_per_s": 6.27, "resistivity_times_mean_free_path_1e-16_ohm_m2": 21.8, "lowest_plasma_frequency_eV": 3.77, "highest_plasma_frequency_eV": 4.14, "resistivity_times_mean_free_path_along_best_axis_1e-16_ohm_m2": 19.6, "resistivity_times_mean_free_path_along_worst_axis_1e-16_ohm_m2": 25.3}, "structure": {"cell": {"a": 17.549, "b": 3.397, "c": 6.396, "beta": 107.29}, "sites": [["Pt", "4i", 0.0725, 0, 0.6708], ["Pt", "4i", 0.2616, 0, 0.3386], ["Pt", "4i", 0.3304, 0, 0.9954], ["Pt", "4i", 0.4114, 0, 0.6753], ["Au", "2a", 0, 0, 0], ["B", "2d", 0, 0.5, 0.5], ["B", "4i", 0.1579, 0, 0.448], ["B", "4i", 0.1988, 0, 0.8379]], "relaxed_in": "r²SCAN", "starting_structure": "a calculated one from the Alexandria database"}, "ground_state": {"method": "r²SCAN", "program": "dft", "energy_above_hull_meV_per_atom": 88, "magnetic_order": "none"}, "notes_on_the_results": {"notes": ["The plasma frequency is 4.14 eV at 18° from the normal to the ab plane, 3.85 at 18° from a and 3.77 along b, with a root mean square of 3.92. On their own k-mesh, these sums have 0.19 states per eV and atom at the Fermi level.", "The resistivity times λ is 19.6 × 10⁻¹⁶ Ω m² at 2° from the normal to the ab plane, 21.2 along b and 25.3 at 2° from a, with a harmonic mean of 21.8."]}, "run_times": {"this_property": ["r²SCAN single point with band energies, 9 runs (14 atoms, 288 k-points): from 18 s (bands at 320 k-points) to 65 s (bands at 952 k-points) on 16 vCPUs (Intel Xeon), summing to 4.5 min.", "BoltzTraP2, band interpolation and Boltzmann transport, 4 runs (14 atoms, 4 bands): from 5 s (138 irreducible k-points) to 40 s (2,570 irreducible k-points) on 4 vCPUs (AMD EPYC), summing to 62 s.", "Together these used 77 vCPU-minutes."]}}